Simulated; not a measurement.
{"formula": "Sc4FeSe", "space_group": "Pnma", "property": "magnetic ground state among collinear orders", "method": {"name": "r²SCAN", "program": "dft", "known_error": "On metals of V to Ni other than oxides and halides in our tests, it told rightly whether a magnet has a net moment or is an antiferromagnet in 82 of 96, made strong magnets' net moments 14% too large on average, and gave moments to 13 of 22 that have no magnetic order. Its competing phases and elements may have used any of our builds. Put on one zero, their energies agreed within 0.13 meV per atom in nine of ten, but about one magnetic run in fifty ended in another state."}, "notes": ["The moments are spins alone, and a site's is that within a sphere whose radius is about 0.4 of its atom's shortest bond.", "A label such as Sc2 counts that element's sites, in the structure's order.", "Plain r²SCAN's moments in the antiferromagnetic metals that we tested were about right where the measured ones are large, but 1 to 2 μB too high where those are about 2 μB or less. Plain r²SCAN also gives moments, small or large, to many metals that have no magnetic order."], "caution": "Some of these results are doubtful; see the notes after them.", "structure": {"cell": {"a": 7.134, "b": 3.903, "c": 17.567}, "sites": [["Sc", "4c", 0.0055, 0.25, 0.0677], ["Sc", "4c", 0.0636, 0.25, 0.7862], ["Sc", "4c", 0.1115, 0.25, 0.3538], ["Sc", "4c", 0.1427, 0.25, 0.5408], ["Fe", "4c", 0.2486, 0.25, 0.9366], ["Se", "4c", 0.2358, 0.25, 0.1991]], "relaxed_in": "r²SCAN", "starting_structure": "a calculated one from the Alexandria database"}, "values": {"magnetic_order": "antiferromagnetic", "kind_of_order_is_decided_in_this_method": true, "net_moment_μB_per_formula_unit": 0.0, "site_moments_μB": {"Sc2": [0.23, -0.23], "Sc3": [0.16, -0.16], "Sc4": [0.12, -0.12], "Fe": [2.24, -2.24]}, "list_of_orders": [{"order": "the ground state's order (spins opposed in none of the Fe–Fe pairs at 3.89 Å, all at 4.62 Å, all at 4.66 Å and none at 7.48 Å)", "energy_meV_per_magnetic_atom": -34}, {"order": "spins opposed in none of the Fe–Fe pairs at 3.89 Å, all at 4.62 Å, all at 4.66 Å and all at 7.48 Å", "energy_meV_per_magnetic_atom": -26}, {"order": "spins opposed in none of the Fe–Fe pairs at 3.89 Å, all at 4.62 Å, none at 4.66 Å and half at 7.48 Å", "energy_meV_per_magnetic_atom": -19.4}, {"order": "spins opposed in none of the Fe–Fe pairs at 3.89 Å, half at 4.62 Å, half at 4.66 Å and half at 7.48 Å", "energy_meV_per_magnetic_atom": -13.6}, {"order": "parallel spins", "energy_meV_per_magnetic_atom": 0}, {"order": "spins opposed in all of the Fe–Fe pairs at 3.89 Å, half at 4.62 Å, half at 4.66 Å and all at 7.48 Å", "energy_meV_per_magnetic_atom": 22}]}, "ground_state": {"method": "r²SCAN", "program": "dft", "energy_above_hull_meV_per_atom": 74}, "notes_on_the_results": {"notes": ["By their coarse meshes of k-points, the list's energies can be several meV off.", "Spins are parallel out to 3.90 Å, and opposed in all of the Fe–Fe pairs at 4.62 Å and in all at 4.65 Å. The spins form (001) layers 2.2 to 6.6 Å apart, two up and two down. The pairs that Se bridges at over 140° are Sc–Se–Sc at 5.44 Å (141°), all parallel.", "This is the lowest state found from 17 collinear starts. The list's distances and energies, per Fe, are from rougher runs with fewer k-points, on the structure relaxed from parallel spins. With the two compared states relaxed and with the full k-points, this state lies 43 meV per Fe below parallel spins. The list leaves out further states, from −12.6 up."]}}